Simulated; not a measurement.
{"step": "PH2* → PH* + H*", "face": "Pt(111)", "about": "Part of a network of reactions for the thermal atomic layer deposition of Pt on itself. The slab was cut from the crystal at rev-vdW-DF2's lattice (a = 3.954 Å), and is 6.8 Å thick, with its lowest 50% of atoms held. In rev-vdW-DF2's tests of this slab with Cl, CO and an adatom, a finer k-mesh than the energies' moved an energy of adsorption by up to 0.02 eV (1.5%), a wider cell (where the site was the same) by 0.03 eV (1.7%), and more held layers by 0.04 eV (2.7%), where the percentages are of those energies' mean size.", "method": "Plane-wave PAW DFT in our DFT code. rev-vdW-DF2 made the structures and vibrations, from starts that learned potentials proposed, and r²SCAN+rVV10, optB88-vdW and RPBE are single points on those structures. optB88-vdW is close kin to rev-vdW-DF2, so their agreement shows little, and RPBE has no dispersion, so it binds large fragments too weakly. A star marks what is adsorbed. Each fragment is alone in its cell on a clean face, where a film that grows is crowded and rough. Energies are electronic, with no zero-point energy unless they say so. The slab is Pt76, with its lowest 38 atoms held, in a cell of 1.29 nm² by 22.5 Å, with a dipole correction. Its k-mesh is 2×2 shifted for structures and 3×3 shifted for energies, which are extrapolated from a Gaussian smearing of 0.2 eV. Each energy had a search for lower electronic states. rev-vdW-DF2's also tested for a magnet, and the other methods have spin only where it found one. Wavenumbers are with the slab held still, so by the reduced mass the stretch of a bond to one of its atoms is too low, by up to about half where that atom is much the lighter. Reactants and products are each at their lowest found, and apart, from runs that aren't among those timed here. Atoms count as bonded within 1.22 times the sum of their covalent radii plus 0.1 Å, and hollows of different stacking aren't told apart.", "search": "The learned potential PET-MAD began 18 scans and 40 guesses with the bonds half made, and refined the lowest, which it also tried at 24 other places. Another learned potential climbed from 32 copies of the lowest tops. DFT tried 2 of the lowest paths, and a lower one may exist. Moves between sites and conformers are taken to be faster than the step. One calculator jumped between all these structures, which is the likely cause of any warning on its trajectory's energy.", "known_errors": ["Against 15 barriers of small molecules on Ru, Rh, Ir and NiAl, derived from measurements (three are those of functionals that match molecular beams, one of them RPBE), the mean absolute error was 0.41 eV (46% of the mean size) in rev-vdW-DF2, 0.50 (55%) in r²SCAN+rVV10, 0.35 (39%) in optB88-vdW and 0.16 (18%) in RPBE. On average rev-vdW-DF2 put the 7 from the gas 0.56 eV (77%) too low, the 5 splittings on the surface 0.29 eV (31%) too low and the 3 recombinations 0.28 eV (22%) too high. In rev-vdW-DF2, 29 differences between them of over 0.2 eV (0.87 on average) were 58% off, and 86% had the right sign. So rev-vdW-DF2 missed our pass mark (0.2 eV and 25%, with differences under 50% off and 85% right in sign). RPBE met it. Trends between faces are barely tested. No measured case had a halogen, a precursor or a large ligand, or was on Mo or a silicide.", "A random 162 steps were searched again on PET-MAD alone, about three times as hard and from another seed. In rev-vdW-DF2 its top was over 0.1 eV lower (about 14% of a typical barrier) in 24, and that much higher in 11. Only 10 of the lower ones were converged saddles that lead to the products, and those were at most 0.5 eV lower.", "As a test of the program alone, VASP made r²SCAN+rVV10 single points on the same structures for 1099 steps of smaller fragments without spin. Its barriers differed from our DFT code's by a mean 0.004 eV (0.6% of their mean size), and by at most 0.03."], "outcome": "The top is a saddle that was converged on DFT's forces, with a negative curvature along its mode. DFT relaxations from its two sides gave the structures before and after it. Those could stop at 0.05 eV/Å, so either may be a shelf and no true minimum.", "top_above_the_reactants_eV": {"rev-vdW-DF2": 0.2, "r²SCAN+rVV10": 0.14, "optB88-vdW": 0.26, "RPBE": 0.27, "range": "0.13 eV, 60% of their mean size (0.12 eV without RPBE)"}, "reaction_energy_eV": {"rev-vdW-DF2": -0.7, "r²SCAN+rVV10": -0.9, "optB88-vdW": -0.59, "RPBE": -0.57, "range": "0.33 eV, 48% of their mean size (0.31 eV without RPBE)", "signs": "agree"}, "rates": {"about": "By transition-state theory, at kT/h over the highest in free energy of the top and the two sides, with no tunnelling, diffusion or count of equivalent paths. Where two fragments meet, a constant is per site, and is to be multiplied by both coverages. The adsorbate's atoms vibrate harmonically on a rigid slab, with imaginary modes and those under 50 cm⁻¹ raised to that, which understates the entropy of what is loosely bound.", "°C": [200, 300, 400], "forward": {"rev-vdW-DF2_zero_point_change_to_the_top_eV": -0.07, "rev-vdW-DF2_prefactor_over_the_top_at_300_°C_per_s": "4.5e+12", "log10_rate_constant_per_s": {"rev-vdW-DF2": [11.3, 11.5, 11.7], "r²SCAN+rVV10": [11.9, 12.0, 12.2], "optB88-vdW": [10.6, 11.0, 11.3], "RPBE": [10.5, 10.9, 11.2], "range": [1.4, 1.1, 1.0], "range_without_RPBE": [1.3, 1.0, 0.9]}}, "backward": {"rev-vdW-DF2_zero_point_change_to_the_top_eV": 0.02, "rev-vdW-DF2_prefactor_over_the_top_at_300_°C_per_s": "9.9e+12", "log10_rate_constant_per_s": {"rev-vdW-DF2": [3.1, 4.9, 6.1], "r²SCAN+rVV10": [1.7, 3.7, 5.1], "optB88-vdW": [3.7, 5.4, 6.5], "RPBE": [3.8, 5.4, 6.6], "range": [2.1, 1.7, 1.5], "range_without_RPBE": [2.0, 1.7, 1.4]}}}, "in_rev-vdW-DF2": {"apart": {"PH2*": "P to 2 Pt", "H*": "H to 3 Pt", "PH*": "P to 3 Pt"}, "along_the_path": {"before": {"eV_against_the_top_on_the_structures_mesh": -0.18, "parting_P1–H3_Å": 1.42, "bonded": "P to 2 Pt"}, "top": {"eV_against_the_top_on_the_structures_mesh": 0.0, "parting_P1–H3_Å": 1.5, "bonded": "P to 3 Pt"}, "after": {"eV_against_the_top_on_the_structures_mesh": -0.66, "parting_P1–H3_Å": 2.72, "bonded": "P to 3 Pt; H to 1 Pt"}}, "at_the_top": {"bonds_to_the_slab_Å": {"P1–Pt(s)": [2.23, 2.23, 2.55]}, "own_bonds_Å": {"P1–H2": 1.43, "P1–H3": 1.5}, "bader_charge_e": 0.41, "bader_charges_e": {"P1": 1.08, "H2": -0.38, "H3": -0.29}, "work_function_eV": {"clean": 5.95, "with_it": 5.48}, "d_band_centre_of_the_bonded_atoms_when_clean_eV": -2.18, "largest_move_of_a_slab_atom_Å": 0.17, "wavenumbers_cm-1": "278i 228 309 365 445 586 939 1815 2273", "structure_Å": "P1 0.00 0.00 1.60; H2 0.35 -0.47 2.90; H3 -0.86 1.15 2.00; Pt(s) -0.89 -1.39 0.09; Pt(s) -1.21 1.63 0.05; Pt(s) 1.58 0.46 0.09"}}, "run_times": ["a search for a fragment's poses with the learned potential PET-MAD (79 atoms): 189 s on 16 vCPUs (Intel Xeon).", "a search for a step's saddles with the learned potential PET-MAD (79 atoms): 902 s on 16 vCPUs (Intel Xeon).", "rev-vdW-DF2 search for a saddle and its ends in our DFT code, with the learned potential PET-MAD choosing the steps (79 atoms): 1,556 s on 16 vCPUs (Intel Xeon).", "rev-vdW-DF2 relaxation of a slab in our DFT code (76 atoms): 85 s on 16 vCPUs (Intel Xeon).", "rev-vdW-DF2 single point on a slab in our DFT code, with a search for lower electronic states, 3 runs (76 to 79 atoms): 46 to 482 s each on 16 vCPUs (AMD EPYC, Intel Xeon).", "r²SCAN+rVV10 single point on a slab in our DFT code, with a search for lower electronic states, 2 runs (76 to 79 atoms): 208 to 404 s each on 16 vCPUs (AMD EPYC, Intel Xeon).", "optB88-vdW single point on a slab in our DFT code, with a search for lower electronic states, 2 runs (76 to 79 atoms): 61 to 71 s each on 16 vCPUs (AMD EPYC).", "RPBE single point on a slab in our DFT code, with a search for lower electronic states, 2 runs (76 to 79 atoms): 78 to 160 s each on 16 vCPUs (AMD EPYC, Intel Xeon).", "searches for saddles and their ends with a learned potential, and not DFT (79 atoms): 7 s on one shared H100.", "rev-vdW-DF2 force constants of an adsorbate by finite differences in our DFT code (79 atoms): 420 s on 16 vCPUs (Intel Xeon)."]}